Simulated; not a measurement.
{"formula": "ScZrCo2Al", "space_group": "Imm2", "property": "surface energy and work function", "of": {"face": "(0 1 1)", "terminations": ["ScCo, with Al at 1.22 Å beneath it as cut", "ZrCo, with Al at 1.21 Å beneath it as cut"]}, "method": {"name": "r²SCAN on a slab", "program": "dft", "known_error": "In our r²SCAN tests on four faces of Fe and Ni, work functions were 0.25 to 1.0 eV too low, and Fe's mean surface energy matched measurement; other magnets' are untested."}, "notes": ["The slab was started in the crystal's magnetic order, and no other was tried at the face.", "The surface stress is rough: in our test on one face of a metal, it went from 0.8 to 1.9 N/m with the mesh and the thickness.", "The moments are sizes, for each element's outermost atoms, however deep those lie. Each is within a sphere whose radius is about 0.4 of its atom's shortest bond, so a change in that bond at the face changes the value by that alone.", "The cut breaks 16.0 Sc–Zr (3.14 to 3.35 Å), 10.6 Sc–Co (2.82 Å), 10.6 Zr–Co (2.83 Å), 5.3 Co–Co (2.23 Å), 5.3 Sc–Al (3.01 Å) and 5.3 Zr–Al (3.02 Å) bonds per nm², for the two new faces together.", "The slab's two sides differ, so its energy and stress are their means, and any pair of numbers is in the order of the terminations.", "The slab is bare and stoichiometric. A learned potential (PET-OMat) chose its cut and starting positions, from which r²SCAN relaxed it, with its middle held. A reconstruction may have been missed, and no other thickness was tried.", "The remaining notes are on the crystal's structure and ground state.", "r²SCAN puts the magnetic metals Cr, Fe and Co too low in energy beside many of their compounds, so one that has been made can seem unstable, most of all where that element is among its competing phases.", "r²SCAN can give a metal moments that are too large, or that the real one lacks, and can choose the wrong order."], "caution": "The crystal's structure or ground state is in some doubt; see the notes after the results.", "values": {"mean_surface_energy_J_per_m2": 1.91, "work_function_eV": [3.34, 3.64], "mean_tensile_surface_stress_averaged_over_directions_N_per_m": 1.2, "outer_atoms_move_out_from_slab_middle_A": [{"Sc": -0.04, "Co": -0.21}, {"Co": -0.17, "Zr": -0.1}], "moment_within_spheres_of_topmost_atoms_μB": [{"Co": 1.04}, {"Co": 1.15}], "their_moment_within_spheres_in_the_crystal_μB": [{"Co": 0.83}, {"Co": 0.77}]}, "structure": {"cell": {"a": 4.129, "b": 5.146, "c": 7.513}, "sites": [["Sc", "2a", 0, 0, 0], ["Zr", "2a", 0, 0, 0.4185], ["Co", "4d", 0, 0.2831, 0.7079], ["Al", "2b", 0, 0.5, 0.2075]], "relaxed_in": "r²SCAN", "starting_structure": "a calculated one from the Open Quantum Materials Database", "slab": {"atoms": 20, "thickness_A": 17.0, "surface_cell": {"a": 4.13, "b": 5.0, "gamma": 114.4}}}, "ground_state": {"method": "r²SCAN", "program": "dft", "energy_above_hull_meV_per_atom": 70, "magnetic_order": "antiferromagnetic", "kind_of_order_is_decided_in_this_method": false}, "notes_on_the_results": {"notes": ["The remaining notes are on the crystal's structure and ground state.", "The magnetic order is undecided, since the lowest states are too close to rank with confidence."]}, "run_times": {"this_property": ["The learned potential PET-OMat, first guess at the structure, which DFT may not use (10 atoms): 12 s on 4 vCPUs (AMD EPYC).", "The learned potential PET-OMat, screening and relaxations of candidate slabs, 3 runs (at most 96 atoms): from 37 s (1 face) to 2.9 min (12 faces) on 16 vCPUs, summing to 4.8 min.", "r²SCAN relaxation in a fixed cell, 5 runs (spin-polarised, cell with vacuum): from 93 s (30 atoms, 40 k-points, 5 steps) to 6.2 min (30 atoms, 36 k-points, 7 steps) on 16 vCPUs, summing to 16 min.", "r²SCAN single point, 8 runs (spin-polarised): from 70 s (30 atoms, 84 k-points, cell with vacuum) to 7.3 min (30 atoms, 77 k-points, cell with vacuum) on 16 vCPUs, summing to 30 min.", "Together these used 14 vCPU-hours.", "These runs were for 5 cuts of its faces together."]}}